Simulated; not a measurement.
{"formula": "Li2(BF4)F", "space_group": "I4_1/amd", "property": "Seebeck coefficient against doping and temperature", "of": {"carriers": "holes"}, "method": {"name": "Boltzmann equation at a constant relaxation time, on HSE06's bands with spin–orbit coupling, as our own script fitted them to its levels and r²SCAN's", "program": "The DFT code and BoltzTraP2 26.3.1", "known_error": "In our only tests with gaps over 1 eV in r²SCAN, on three oxides and TiCoSb, whose gaps reach 2.2 eV, it fell short of all 14 measured coefficients, typically by a third."}, "notes": ["BoltzTraP2 interpolated the bands from 52 k-points that symmetry leaves distinct, and misses further points near the edges by about 1 meV.", "Each mass is that of one parabolic band with as many holes and the same conductivity or Seebeck coefficient.", "The values without an axis are for grains of all orientations side by side.", "While one sign of carrier conducts, the coefficient depends on how the relaxation time changes with energy, and not on its length. The second set of values has scattering in proportion to the density of states, which in doped crystals missed measurements by more, nearly always falling short, and sometimes had the wrong sign.", "Doping only moves the Fermi level in the static crystal's bands, which is crude at 10²¹ per cm³. Phonon drag and polarons are left out, and whether the crystal can be so doped or so heated isn't calculated.", "The remaining notes are on the crystal's structure and ground state.", "The gap of a halide in r²SCAN is typically 25 to 35% too narrow, by our tests."], "caution": "Some of these results are doubtful; see the notes after them.", "values": {"net_doping_per_cm3": [1e+18, 1e+19, 1e+20, 1e+21], "seebeck_coefficient_microvolt_per_K": {"300 K": [873, 675, 476, 277], "600 K": [916, 718, 519, 320], "900 K": [942, 743, 545, 346]}, "seebeck_coefficient_with_scattering_by_density_of_states_microvolt_per_K": {"300 K": [871, 673, 475, 280], "600 K": [943, 744, 546, 348], "900 K": [993, 795, 596, 399]}, "seebeck_coefficient_by_axis_microvolt_per_K": {"a": {"300 K": [887, 688, 490, 291], "600 K": [925, 727, 528, 329], "900 K": [941, 742, 544, 345]}, "c": {"300 K": [850, 652, 454, 253], "600 K": [895, 697, 498, 299], "900 K": [943, 745, 546, 349]}}, "conductivity_over_relaxation_time_1e18_per_ohm_m_s": {"300 K": [0.00078, 0.0078, 0.078, 0.75], "600 K": [0.00052, 0.0052, 0.052, 0.51], "900 K": [0.00041, 0.0041, 0.041, 0.4]}, "conductivity_over_relaxation_time_by_axis_1e18_per_ohm_m_s": {"a": {"300 K": [0.00074, 0.0074, 0.074, 0.72], "600 K": [0.00055, 0.0055, 0.055, 0.54], "900 K": [0.00044, 0.0044, 0.044, 0.43]}, "c": {"300 K": [0.00087, 0.0087, 0.087, 0.83], "600 K": [0.00048, 0.0048, 0.048, 0.46], "900 K": [0.00036, 0.0036, 0.036, 0.35]}}, "fermi_level_below_the_valence_band_top_eV": {"300 K": [-0.22, -0.16, -0.1, -0.04], "600 K": [-0.48, -0.36, -0.24, -0.12], "900 K": [-0.75, -0.57, -0.39, -0.21]}, "conductivity_mass_in_electron_masses": {"300 K": [36, 36, 36, 37], "600 K": [54, 54, 54, 55], "900 K": [68, 69, 69, 70]}, "seebeck_mass_in_electron_masses": {"300 K": [19, 19, 19, 18], "600 K": [13, 13, 13, 13], "900 K": [11, 11, 11, 11]}, "highest_power_factor_over_relaxation_time_1e10_W_per_m_K2_s": {"300 K": 5.8, "600 K": 5.2, "900 K": 4.8}, "doping_at_that_power_factor_per_cm3": {"300 K": 1e+21, "600 K": 1e+21, "900 K": 1e+21}, "seebeck_coefficient_at_that_power_factor_microvolt_per_K": {"300 K": 277, "600 K": 320, "900 K": 346}, "gap_of_these_bands_eV": 10.09}, "structure": {"origin_choice": 2, "cell": {"a": 5.171, "c": 11.841}, "sites": [["Li", "8c", 0, 0, 0], ["B", "4b", 0, 0.25, 0.375], ["F", "4a", 0, 0.75, 0.125], ["F", "16h", 0, 0.0275, 0.3079]], "relaxed_in": "r²SCAN", "starting_structure": "a calculated one from the Materials Project"}, "ground_state": {"method": "r²SCAN", "program": "dft", "energy_above_hull_meV_per_atom": 29, "magnetic_order": "none"}, "notes_on_the_results": {"notes": ["The holes are so heavy that they may hop rather than move in bands, which the calculation assumes.", "The bands are r²SCAN's, corrected by a fit to HSE06's own levels at 42 k-points. Near the edges the fit misses a point that is left out of it by about 1 meV, on average.", "The bands have a gap of 10.09 eV, against a gap of 8.64 eV in r²SCAN with spin–orbit coupling.", "Within 0.3 eV of their top, the valence bands have maxima at the zone-boundary point k = (0, 0, 1) (one valley, shared by 2 bands), at the zone-boundary point k = (0.5, 0.5, 0.5) (2 valleys, 0.10 eV lower), at the zone-boundary point k = (0.5, 0.5, 0.5) (2 valleys, 0.14 eV lower) and at Γ (one valley, shared by 2 bands, 0.22 eV lower). Here k is in the reciprocal axes of the conventional cell. Valleys with a barrier of under 15 meV between them count as one.", "The highest power factor is sought among the dopings of 10¹⁷ to 10²¹ per cm³ that give the coefficient the carriers' own sign, and leave the Fermi level within 0.5 eV of the gap. At 300, 600 and 900 K it is still rising at one of those limits."]}, "run_times": {"this_property": ["r²SCAN+SOC single point with band energies, 5 runs (16 atoms, 75 k-points): from 5 s (bands at 3 k-points) to 13 s (bands at 59 k-points) on 16 vCPUs (AMD EPYC), summing to 37 s.", "Gaussian-process model of a hybrid's correction to the bands, 3 runs: 1 to 2 s each on 4 vCPUs (Intel Xeon), summing to 5 s.", "HSE06+SOC single point with band energies, 2 runs (16 atoms, 32 k-points, light settings): 66 s (bands at 19 k-points) and 2.2 min (bands at 15 k-points) on 16 vCPUs.", "BoltzTraP2, band interpolation and Boltzmann transport (16 atoms, 7 bands, 52 irreducible k-points): 4 s on 4 vCPUs (Intel Xeon).", "BoltzTraP2, band interpolation and search for valleys (16 atoms, 7 bands, 52 irreducible k-points): 3 s on 4 vCPUs (Intel Xeon).", "Together these used 63 vCPU-minutes."]}}